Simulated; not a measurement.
{"formula": "Ti2Co2Ir2ZnAl", "space_group": "P-4m2", "property": "relaxed structure and formation energy", "method": {"name": "r²SCAN", "program": "dft", "known_error": "On magnetic metals in our tests, it missed measured formation enthalpies by 0.08 eV per atom and volumes by 2% on average. Its competing phases and elements may have used any of our builds. Put on one zero, their energies agreed within 0.13 meV per atom in nine of ten, but about one magnetic run in fifty ended in another state."}, "notes": ["A learned potential took the relaxation's first steps, and DFT finished it. No distortion of lower symmetry was looked for, except any that an order of spins or orbitals brings, so the crystal may be unstable against one.", "The values with spin–orbit coupling rest on a further run, with no atom moved and the spins started along c. All the others leave it out.", "The hull is built from a list of measured and predicted phases of these elements, in the same method. Most of those were relaxed by a learned potential and then loosely by DFT, which in a few left the potential's cell as it was.", "In our tests the cohesive energies of 22 transition metals missed by 0.4 eV per atom on average, and a compound carries its elements' errors in proportion.", "The states at the Fermi level are averaged over about 0.1 eV.", "A label such as Ti1 counts that element's sites, in the structure's order.", "Our list of phases has no other structure of this formula, so none was compared.", "r²SCAN puts the magnetic metals Cr, Fe and Co too low in energy beside many of their compounds, so one that has been made can seem unstable, most of all where that element is among its competing phases. In our tests, the formation energies of CoSb, Co₂P, Zr₂Co, HfCo₂, FeGe, FeSi and Cr₃Si lay about 0.1 to 0.2 eV per atom above measured ones, but those of Pt's alloys with Cr or Fe (CrPt₃, FePt, FePt₃ and Fe₃Pt) lay about as far below.", "r²SCAN can give a metal moments that are too large, or that the real one lacks, and can choose the wrong order."], "caution": "Some of these results are doubtful; see the notes after them.", "structure": {"cell": {"a": 4.224, "c": 5.993}, "sites": [["Ti", "1a", 0, 0, 0], ["Ti", "1c", 0.5, 0.5, 0.5], ["Co", "2g", 0, 0.5, 0.2496], ["Ir", "2g", 0, 0.5, 0.7448], ["Zn", "1b", 0.5, 0.5, 0], ["Al", "1d", 0, 0, 0.5]], "relaxed_in": "r²SCAN", "before_relaxation": {"source": "a calculated one from the Open Quantum Materials Database", "space_group": "P-4m2", "cell": {"a": 4.242, "c": 5.988}, "sites": [["Ti", "1a", 0, 0, 0], ["Ti", "1c", 0.5, 0.5, 0.5], ["Co", "2g", 0, 0.5, 0.2511], ["Ir", "2g", 0, 0.5, 0.7439], ["Zn", "1b", 0.5, 0.5, 0], ["Al", "1d", 0, 0, 0.5]]}}, "values": {"formation_energy_eV_per_atom": -0.733, "energy_above_hull_meV_per_atom": 0, "cohesive_energy_eV_per_atom": 5.5, "band_gap_eV": 0.0, "states_at_fermi_level_per_eV_per_atom": 0.29, "unenhanced_sommerfeld_coefficient_mJ_per_K2_per_mol_of_atoms": 0.69, "density_g_per_cm3": 10.72, "volume_Å3_per_atom": 13.37, "magnetic_order": "antiferromagnetic", "kind_of_order_is_decided_in_this_method": true, "net_moment_μB_per_formula_unit": 0.0, "formation_energy_with_spin_orbit_eV_per_atom": -0.725, "band_gap_with_spin_orbit_eV": 0.0, "states_at_fermi_level_with_spin_orbit_per_eV_per_atom": 0.31, "dimensions_of_bonding": 3, "is_polar": false, "nearest_neighbours_Å": {"Ir–Al": 2.57, "Ti–Ir": 2.57, "Co–Zn": 2.59, "Ti–Co": 2.59}, "neighbours": {"Ti1": "4 Co at 2.59 Å, 4 Ir at 2.61 Å, 4 Zn at 2.99 Å and 2 Al at 3.00 Å", "Ti2": "4 Ir at 2.57 Å, 4 Co at 2.59 Å, 4 Al at 2.99 Å and 2 Zn at 3.00 Å", "Co": "4 Ti at 2.59 Å, 2 Zn at 2.59 Å, 2 Al at 2.59 Å and 6 Ir (1 at 2.97, 4 at 2.99 and 1 at 3.03 Å)", "Ir": "4 Ti (2 at 2.57 and 2 at 2.61 Å), 2 Al at 2.57 Å, 2 Zn at 2.61 Å and 6 Co (1 at 2.97, 4 at 2.99 and 1 at 3.03 Å)", "Zn": "4 Co at 2.59 Å, 4 Ir at 2.61 Å and 6 Ti (4 at 2.99 and 2 at 3.00 Å)", "Al": "4 Ir at 2.57 Å, 4 Co at 2.59 Å and 6 Ti (4 at 2.99 and 2 at 3.00 Å)"}, "lowest_mixture_of_other_formulas": [{"formula": "TiCoIrAl", "space_group": "F-43m", "share_of_atoms": 0.5, "formation_energy_eV_per_atom": -0.901, "structure_is_from": "Alexandria"}, {"formula": "TiCoIrZn", "space_group": "F-43m", "share_of_atoms": 0.5, "formation_energy_eV_per_atom": -0.549, "structure_is_from": "Alexandria"}], "energy_above_that_mixture_meV_per_atom": -8}, "notes_on_the_results": {"notes": ["The formation energy is relative to ω-Ti (lower in r²SCAN than its usual form), ferromagnetic fcc Co (lower in r²SCAN than its usual form), fcc Ir, hcp Zn and fcc Al.", "In its magnetic order, a distortion strains the crystal by up to 0.2%, which is averaged out in the structure that is given.", "Its electrons could fill whole bands, but these overlap the next by at least 1.51 eV."]}, "run_times": {"relaxation_and_ground_state": ["The learned potential PET-OMat, first guess at the structure, which DFT may not use (8 atoms): 10 s on 4 vCPUs (AMD EPYC).", "r²SCAN single point, 9 runs: from 11 s (8 atoms, 96 k-points, spin-polarised) to 37 s (8 atoms, 810 k-points, spin-polarised) on 4 vCPUs (AMD EPYC), summing to 3.3 min.", "r²SCAN single point, 6 runs (spin-polarised): from 12 s (16 atoms, 147 k-points, light settings) to 60 s (32 atoms, 200 k-points) on 16 vCPUs (AMD EPYC), summing to 2.8 min.", "r²SCAN relaxation, 3 runs (spin-polarised): from 15 s (8 atoms, 392 k-points, 5 steps) to 91 s (32 atoms, 175 k-points, 6 steps) on 16 vCPUs (AMD EPYC), summing to 2.5 min.", "r²SCAN single point (8 atoms, 294 k-points, spin-polarised, light settings): 39 s on 4 vCPUs (AMD EPYC).", "r²SCAN single point (32 atoms, 75 k-points, spin-polarised, light settings): 40 s on 16 vCPUs (AMD EPYC).", "r²SCAN single point with band energies (16 atoms, 432 k-points, bands at 205 k-points, spin-polarised): 89 s on 16 vCPUs (AMD EPYC).", "r²SCAN single point with density of states (16 atoms, 5×5×5 k-mesh, 10×10×10 k-mesh for the density of states, spin-polarised): 44 s on 16 vCPUs (AMD EPYC).", "r²SCAN+SOC single point with density of states (16 atoms, 5×5×5 k-mesh, 10×10×10 k-mesh for the density of states): 89 s on 16 vCPUs (AMD EPYC).", "Together these used 2.8 vCPU-hours."]}}